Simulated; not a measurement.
{"formula": "SrInAlF6", "space_group": "P312", "property": "Raman spectrum", "method": {"name": "harmonic modes at Γ, from force constants, Born charges and Raman tensors by perturbation theory in r²SCAN, with Placzek's formula for a powder's areas at 532 nm and 300 K, off resonance", "program": "The DFT code, with our own scripts for the modes, their symmetries and their areas", "known_error": "In our tests on 40 insulators, half of 110 measured Raman lines were met within 1.4%, and nine in ten within 7%; none of those crystals had an imaginary mode at Γ."}, "notes": ["Strongest means of largest area. Widths aren't calculated, and a narrow line may stand taller.", "Only a few kinds of bond are examined in naming a mode's motion, so it may also stretch others.", "Stability away from Γ wasn't calculated.", "The remaining notes are on the crystal's structure and ground state.", "The gap of a halide in r²SCAN is typically 25 to 35% too narrow, by our tests."], "caution": "Some of these results are doubtful; see the notes after them.", "values": {"lines_allowed_by_symmetry": 11, "strongest_line_cm-1": null, "strongest_line_percent_of_area": null, "strongest_line_efficiency_1e-9_per_cm_per_sr": null, "total_efficiency_1e-9_per_cm_per_sr": null, "lines": [{"frequency_cm-1": 52, "symmetry": "E", "area_percent_of_strongest": null, "kinetic_energy_and_motion": "In 66%, F 21%"}, {"frequency_cm-1": 111, "symmetry": "E", "area_percent_of_strongest": null, "kinetic_energy_and_motion": "F 94%; turns AlF₆ groups"}, {"frequency_cm-1": 203, "symmetry": "E", "area_percent_of_strongest": null, "kinetic_energy_and_motion": "Sr 51%, F 47%"}, {"frequency_cm-1": 229, "symmetry": "A1", "area_percent_of_strongest": null, "kinetic_energy_and_motion": "F 100%; bends AlF₆ groups"}, {"frequency_cm-1": 246, "symmetry": "E", "area_percent_of_strongest": null, "kinetic_energy_and_motion": "F 99%; bends AlF₆ groups"}, {"frequency_cm-1": 331, "symmetry": "E", "area_percent_of_strongest": null, "kinetic_energy_and_motion": "F 91%; bends AlF₆ groups"}, {"frequency_cm-1": 347, "symmetry": "E", "area_percent_of_strongest": null, "kinetic_energy_and_motion": "F 98%; stretches Al–F antisymmetrically"}, {"frequency_cm-1": 377, "symmetry": "A1", "area_percent_of_strongest": null, "kinetic_energy_and_motion": "F 100%; bends AlF₆ groups"}, {"frequency_cm-1": 389, "symmetry": "E", "area_percent_of_strongest": null, "kinetic_energy_and_motion": "F 85%; bends AlF₆ groups"}, {"frequency_cm-1": 518, "symmetry": "A1", "area_percent_of_strongest": null, "kinetic_energy_and_motion": "F 100%; stretches Al–F symmetrically"}, {"frequency_cm-1": 555, "symmetry": "E", "area_percent_of_strongest": null, "kinetic_energy_and_motion": "Al 67%, F 32%; stretches Al–F antisymmetrically"}], "optical_modes_by_where_symmetry_allows_them": {"Raman": "3A1", "infrared": "5A2", "Raman and infrared": "8E"}, "mean_electronic_permittivity": 2.32}, "structure": {"cell": {"a": 5.836, "c": 5.395}, "sites": [["Sr", "1a", 0, 0, 0], ["In", "1d", "1/3", "2/3", 0.5], ["Al", "1e", "2/3", "1/3", 0], ["F", "6l", 0.4063, 0.0798, 0.8085]], "relaxed_in": "r²SCAN", "starting_structure": "a calculated one from the Alexandria database"}, "ground_state": {"method": "r²SCAN", "program": "dft", "energy_above_hull_meV_per_atom": 128, "magnetic_order": "none"}, "notes_on_the_results": {"notes": ["By the unsettled areas, the line of largest area, at 518 cm⁻¹ and of symmetry A1, has an efficiency of 13.1 × 10⁻⁹ per cm and steradian, and 36% of the area of all the transverse lines. Together, they have 36.6 × 10⁻⁹ per cm and steradian.", "No strongest line or area counts as a value, since the structure is unstable as calculated.", "In the vibration at 518 cm⁻¹, with the largest move of an atom taken as 0.1 Å, the first-order changes of length include +0.10 Å for Al–F (1.82 Å long) and −0.03 Å for Sr–F (2.41 Å long).", "An imaginary frequency means that in r²SCAN the crystal would distort along that vibration. Moving the atoms along the vibration at 44i cm⁻¹ would lower the space group to P3.", "Polar modes are given at their transverse frequencies, with only the Raman area that is scattered within about 15 cm⁻¹ of those. Their longitudinal and oblique waves scatter at other frequencies, up to 631 cm⁻¹, and are left out of the lines, the total and the shares.", "An imaginary mode, A2 at 44i cm⁻¹, isn't Raman-active, and so isn't among the lines."]}, "run_times": {"this_property": ["r²SCAN DFPT Γ-point phonons, permittivity and Born charges with their ground state (9 atoms, 80 k-points, further k-points of its own for the field's response): 26 s on 16 vCPUs (Intel Xeon).", "r²SCAN DFPT Raman tensors and χ⁽²⁾ with their ground state (9 atoms, 3×3×3 k-mesh, 4×4×4 k-mesh for the density and further k-points of its own for the field's response): 38 s on 16 vCPUs (Intel Xeon).", "Together these used 17 vCPU-minutes."]}}